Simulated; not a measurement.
{"formula": "La2FePtO6", "space_group": "P-1", "property": "magnetic ordering temperature, exchange couplings and magnons", "method": {"name": "r²SCAN+U (U = 2.5 eV on Fe) fit to collinear orders' energies, with a classical Monte Carlo", "program": "The DFT code and UppASD 6.0.2", "known_error": "On oxides and fluorides with a U it was mostly too low, and came within a quarter of the measured ordering temperature for 7 of 9 in our first test but only 1 of 11 in a second, where it gave 0.1 to 2 times the measured one, and it was far too high for a ferromagnetic iodide."}, "notes": ["The couplings are from the energies of collinear orders, with the relaxed crystal held. 28 runs were made, in cells of up to 40 atoms. The k-meshes have 16 to 36 points.", "The magnons are from linear spin-wave theory without anisotropy.", "The Curie–Weiss temperature is much rougher than an ordering temperature, and can have the wrong sign where couplings compete.", "A coupling's neighbours are the number of such pairs that an atom of its first site has, on average.", "With the same couplings, quantum spins S would have mean-field and Curie–Weiss temperatures (S + 1)/S times as large as these classical ones.", "With a U the couplings and magnons may still be too strong. Classical spins order too low, which can hide that in the temperature.", "The values leave out spin–orbit coupling.", "The remaining notes are on the crystal's structure and ground state.", "In our tests on oxides, the gap in r²SCAN with a U missed measured ones by 0.5 eV on average, and was about as often too wide as too narrow.", "r²SCAN+U can choose the wrong magnetic order, or give one to a crystal that really has none."], "structure": {"cell": {"a": 5.555, "b": 5.676, "c": 5.589, "alpha": 119.85, "beta": 118, "gamma": 91.24}, "sites": [["La", "2i", 0.246, 0.7603, 0.4983], ["Fe", "1a", 0, 0, 0], ["Pt", "1e", 0.5, 0.5, 0], ["O", "2i", 0.1872, 0.2073, 0.8951], ["O", "2i", 0.2464, 0.3513, 0.5144], ["O", "2i", 0.3238, 0.815, 0.1184]], "relaxed_in": "r²SCAN+U (U = 2.5 eV on Fe)", "starting_structure": "a calculated one from the Alexandria database"}, "values": {"neel_temperature_K": 38, "mean_field_temperature_K": 55, "curie_weiss_temperature_K": -43, "model_keeps_the_order": true, "magnon_bandwidth_meV": 7.5, "fastest_magnon_speed_km_per_s": 6.7, "slowest_magnon_speed_km_per_s": 1.9, "mean_spins_with_what_they_induce_μB": {"Fe": 4.0}, "chief_couplings": [{"pair": "Fe–Fe", "distance_Å": 5.55, "neighbours": 2, "spins": "parallel", "J_meV": 0.27}, {"pair": "Fe–Fe", "distance_Å": 5.59, "neighbours": 2, "spins": "parallel", "J_meV": 0.33}, {"pair": "Fe–Fe", "distance_Å": 5.65, "neighbours": 2, "spins": "opposed", "J_meV": 0.12}, {"pair": "Fe–Fe", "distance_Å": 5.68, "neighbours": 2, "spins": "opposed", "J_meV": -0.67}, {"pair": "Fe–Fe", "distance_Å": 5.68, "neighbours": 2, "spins": "opposed", "J_meV": -0.42}, {"pair": "Fe–Fe", "distance_Å": 5.74, "neighbours": 2, "spins": "parallel", "J_meV": 0.15}, {"pair": "Fe–Fe", "distance_Å": 7.86, "neighbours": 2, "spins": "opposed", "J_meV": -4.62}, {"pair": "Fe–Fe", "distance_Å": 8.03, "neighbours": 2, "spins": "opposed", "J_meV": -0.18}, {"pair": "Fe–Fe", "distance_Å": 8.07, "neighbours": 2, "spins": "opposed", "J_meV": -0.56}]}, "ground_state": {"method": "r²SCAN+U", "program": "dft", "energy_above_hull_meV_per_atom": 82, "magnetic_order": "antiferromagnetic"}, "notes_on_the_results": {"notes": ["They are fitted to E = −Σ J e·e over pairs of unit vectors, so a positive J favours parallel spins. There are 9 couplings, out to 8.1 Å, which take in those of longer bonds. The fit misses the energies by 0.07 meV per spin, where those energies span 13 meV per spin.", "All of one atom's couplings add up to: Fe +14.2 meV. In such a sum each counts as positive where it favours this order. In the model, parallel spins lie 13 meV per spin above this order, with the structure held.", "In the model this order is stable against every small turn, so no spiral, canting or other order lies lower."]}, "run_times": {"this_property": ["r²SCAN+U single point, 28 runs (spin-polarised): from 10 s (20 atoms, 36 k-points) to 35 s (40 atoms, 16 k-points) on 16 vCPUs (AMD EPYC), summing to 9.5 min.", "UppASD, classical Heisenberg Monte Carlo temperature scan with the model's ground state and spin waves (2 spins and 18 couplings per cell, supercells of some thousands of spins): 17 s on 16 vCPUs (Intel Xeon).", "Together these used 2.6 vCPU-hours."]}}